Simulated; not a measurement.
{"material": "amorphous SiO₂/largely crystalline HfO₂ with an oxide layer of 75% Ti and 25% Dy", "family": "dipole layers between amorphous silica and largely crystalline hafnia", "design": {"dopant": "Dy", "codopant": "Ti", "share": 75}, "added_cations_1e14_per_cm2": {"Dy": 1.81, "Ti": 5.44}, "method": "Learned potentials made this structure. NEP89 quenched the two films, and PET-MAD relaxed them, and then, with every mass set to 25 u, melted the middle of the stack at 5000 K, held it at 3200 K for 4.5 ps, cooled it to 1400 K in 9 ps and then to 100 K, and relaxed it. r²SCAN in our DFT code at 500 eV (PAW, Γ point, dipole correction) then relaxed it for up to 12 steps, towards 0.12 eV/Å. Atoms tagged 0 stayed where the potentials put them, and those tagged 2 moved as one body. The undoped stacks' and crystalline oxides' values were calculated beforehand in our DFT code, with the same PAW files. A threshold shift is the vacuum step of a blank, which is the same stack with a layer of HfO₂, less this stack's. The learned potential is poor for open 4f shells, so it melted Y in place of Dy, and only the DFT relaxation tells the two apart. There Dy is trivalent, with its 4f electrons held in the core, so their levels are left out of the gap.", "check_against_measurements": "This method missed its check: for six elements, differences between mean shifts were 0.32 V off, where 0.25 was allowed and predicting no change gives 0.44. That supports a large change's direction, and not its size. The other quantities are unchecked. Measured with Dy alone, in other stacks: about −0.25 V from a 1 nm cap, of which an unknown share reached the interface (Van Elshocht et al., Journal of Vacuum Science and Technology B 27, 209, 2009). Measured with Ti alone, in other stacks: about +0.25 V for 1 nm of its oxide (Maeng et al., Applied Physics Letters 96, 082905, 2010).", "limits": "There is no silicon channel, gate metal or fixed charge, and the layer was put at the interface by hand. The potentials have no explicit long-range electrostatics. PET-MAD's energies favour large dipoles more than r²SCAN's do, so it probably exaggerates differences between layers. The slab's free faces can set its gap. The melt's height is fixed by an assumed volume for each oxide, which the added thickness mostly repeats.", "note": "This is one small glass. Its step scatters from glass to glass by 0.6 to 1.2 V, depending on the layer, so only the mean of many is a prediction. A state's shares are as our DFT code divides it among the atoms, and another division would give other shares.", "caution": "Some of these results are doubtful; see the notes after them.", "zero_of_the_shifts": "The blank only adds HfO₂ to HfO₂, which should shift nothing, yet its vacuum step lies 0.26 ± 0.05 V from that of the stack with no layer, for an unknown cause. So the zero of these shifts is unsure by about that much, and those from the blank were mostly more negative than the measured ones. This layer's mean shift is negative from the blank and positive from the stack with no layer, so the calculation doesn't show which way it moves a threshold.", "threshold_shift_of_all_cells_V": {"mean": -0.011, "standard_error": 0.064, "cells": 127, "mean_from_the_stack_with_no_layer": 0.257}, "r2SCAN": {"vacuum_step_hafnia_less_silica_eV": -1.316, "slab_gap_eV": 3.344, "highest_filled_state_shares": {"O": 0.95, "Si": 0.0, "Hf": 0.05, "Dy": 0.0, "Ti": 0.0}, "lowest_empty_state_shares": {"O": 0.19, "Si": 0.0, "Hf": 0.01, "Dy": 0.0, "Ti": 0.79}, "threshold_shift_V": 0.026, "largest_force_left_eV_per_angstrom": 0.098, "dopants": {"Dy": {"effective_coordination_number": 5.88, "oxygen_bond_angstrom": 2.287, "share_of_its_oxygens_on_Si": 0.08, "share_of_its_oxygens_on_Hf": 0.92}, "Ti": {"effective_coordination_number": 4.25, "oxygen_bond_angstrom": 1.851, "share_of_its_oxygens_on_Si": 0.46, "share_of_its_oxygens_on_Hf": 0.42}}, "Si_O_Si_bridges": 43, "oxygens_on_one_Si": 10, "O_O_bonds": 0}, "structure_from_the_learned_potentials": {"cell_angstrom": [10.5, 10.5, 29.0], "elements": "O O O Si O Si Si Si Si O O O Si O O Si O O Si O Si O O Si O Si O Si O Si O O O O O Si O O Si O Si O O O O O O Si O O O O O O O Si O Si Si Si Si O Si O O O O O Si O O O O Hf O Hf Hf O O O O O O O O O Hf Hf O O O Hf O Hf O O O O Hf O Hf O O O Hf O Hf Hf O O O O Hf Hf Hf O Hf Hf O Hf O O O Hf Hf Hf O O O Hf O Hf O O O O O O O O Hf O O O O O Dy O O Ti O O O Ti O O Ti Dy Ti O O Ti O O O O Ti", "tags": "10100111100101111100001100001000111111010101001000010001111010110101010022122122122221112121112222212211211121221221111211112212122111212111122211111111111111111111111", "positions_angstrom": [[5.738, 4.684, 10.914], [8.64, 5.703, 7.558], [2.021, 9.754, 9.174], [5.654, 4.928, 6.748], [6.681, 10.021, 8.857], [5.361, 0.369, 8.651], [1.67, 4.01, 12.034], [4.224, 5.194, 11.137], [1.846, 4.959, 9.262], [6.353, 4.644, 8.194], [8.553, 8.902, 7.44], [1.199, 2.494, 12.292], [1.719, 0.686, 8.539], [4.993, 9.883, 12.05], [8.085, 5.953, 11.674], [9.388, 10.004, 11.528], [4.368, 9.696, 8.096], [9.268, 8.394, 11.877], [2.967, 1.622, 5.97], [2.766, 3.223, 5.659], [8.082, 9.222, 8.937], [2.188, 3.916, 8.028], [7.758, 7.859, 9.825], [1.443, 1.196, 11.363], [8.873, 7.211, 5.411], [7.969, 4.474, 8.405], [9.904, 9.843, 5.399], [2.728, 4.519, 6.612], [0.395, 0.04, 11.669], [0.227, 0.651, 5.94], [0.451, 7.987, 6.78], [4.494, 1.259, 5.476], [7.407, 3.611, 12.602], [9.035, 10.11, 9.924], [8.165, 4.162, 9.965], [3.279, 8.779, 8.873], [1.416, 1.651, 9.8], [6.736, 7.901, 12.424], [8.563, 2.838, 6.017], [2.891, 0.617, 11.751], [8.208, 5.837, 5.987], [4.81, 1.064, 10.003], [2.876, 1.287, 7.564], [5.064, 1.987, 12.493], [8.455, 3.114, 7.63], [5.592, 3.574, 5.883], [1.088, 4.944, 13.182], [9.53, 8.482, 6.226], [0.432, 0.506, 7.555], [6.58, 5.996, 5.94], [1.726, 0.815, 5.277], [3.321, 5.484, 9.815], [4.114, 5.325, 6.874], [0.811, 6.047, 8.566], [7.326, 1.817, 5.601], [7.961, 7.534, 11.416], [4.487, 8.11, 13.855], [4.497, 0.816, 11.566], [5.567, 7.113, 13.244], [1.43, 6.865, 7.314], [7.33, 4.565, 11.306], [1.761, 5.754, 6.163], [0.516, 5.524, 14.569], [1.088, 4.41, 10.566], [8.563, 4.352, 5.331], [4.489, 6.54, 12.063], [5.712, 1.647, 7.715], [3.785, 8.25, 10.29], [5.797, 2.002, 6.144], [8.515, 0.307, 12.622], [2.737, 7.598, 7.945], [9.898, 2.016, 5.636], [8.185, 3.05, 21.909], [9.659, 10.049, 23.294], [10.223, 9.62, 14.39], [9.66, 3.049, 23.294], [1.821, 8.299, 22.19], [6.725, 8.217, 20.112], [0.454, 4.797, 23.661], [2.934, 6.549, 21.906], [9.512, 1.4, 20.08], [5.655, 6.551, 21.712], [8.513, 1.301, 23.722], [3.262, 4.799, 23.72], [8.183, 6.552, 21.91], [5.322, 3.55, 14.96], [5.453, 2.964, 19.557], [5.462, 4.537, 16.65], [0.454, 8.3, 23.664], [6.208, 5.991, 14.18], [5.654, 10.05, 21.713], [8.537, 8.526, 17.455], [4.296, 4.903, 19.721], [0.218, 6.465, 19.604], [0.408, 3.049, 21.706], [5.702, 1.299, 23.669], [2.936, 3.05, 21.905], [8.514, 8.302, 23.722], [4.408, 3.048, 23.296], [0.008, 1.024, 17.852], [7.072, 1.301, 22.198], [3.261, 1.3, 23.719], [1.482, 6.332, 18.063], [9.01, 6.739, 18.445], [7.073, 4.8, 22.196], [9.553, 6.135, 14.259], [5.474, 6.641, 19.588], [5.596, 9.881, 19.503], [0.405, 10.048, 21.707], [6.865, 4.752, 20.083], [0.406, 6.55, 21.707], [8.515, 4.802, 23.721], [0.486, 10.318, 16.241], [7.07, 8.301, 22.199], [1.824, 4.798, 22.19], [1.654, 1.373, 20.023], [2.78, 4.795, 18.387], [0.504, 10.165, 19.555], [9.223, 3.065, 17.877], [4.405, 10.049, 23.297], [9.114, 9.663, 19.087], [6.607, 3.288, 17.951], [1.562, 4.817, 20.105], [8.067, 4.826, 18.401], [1.822, 1.3, 22.19], [9.659, 6.55, 23.293], [0.477, 4.387, 15.71], [5.703, 4.799, 23.666], [4.122, 3.29, 17.75], [4.406, 6.548, 23.296], [5.658, 3.049, 21.712], [8.359, 1.012, 18.452], [8.758, 10.382, 16.378], [6.855, 10.024, 18.014], [3.261, 8.299, 23.718], [9.793, 1.821, 15.092], [0.454, 1.3, 23.661], [6.89, 1.377, 19.968], [1.153, 8.279, 20.047], [7.695, 4.873, 16.217], [0.125, 2.983, 19.635], [2.933, 10.05, 21.906], [8.182, 10.05, 21.91], [5.702, 8.299, 23.671], [3.297, 4.173, 12.004], [9.567, 4.713, 19.81], [2.566, 7.874, 17.053], [7.051, 1.356, 14.618], [2.114, 9.285, 15.322], [3.733, 8.553, 12.108], [4.474, 1.123, 19.307], [1.428, 3.288, 18.028], [1.431, 6.803, 15.012], [6.224, 2.657, 13.688], [1.973, 8.461, 12.542], [1.987, 9.911, 17.93], [7.882, 6.167, 15.004], [2.762, 1.459, 17.987], [8.66, 0.536, 14.499], [1.656, 1.622, 16.032], [6.354, 6.053, 17.925], [1.11, 8.441, 14.105], [4.399, 8.264, 18.899], [0.002, 8.515, 17.033], [7.734, 7.716, 15.806], [3.85, 5.82, 16.958], [0.233, 2.746, 16.437]]}, "structure_after_r2SCAN": {"cell_angstrom": [10.5, 10.5, 29.0], "elements": "O O O Si O Si Si Si Si O O O Si O O Si O O Si O Si O O Si O Si O Si O Si O O O O O Si O O Si O Si O O O O O O Si O O O O O O O Si O Si Si Si Si O Si O O O O O Si O O O O Hf O Hf Hf O O O O O O O O O Hf Hf O O O Hf O Hf O O O O Hf O Hf O O O Hf O Hf Hf O O O O Hf Hf Hf O Hf Hf O Hf O O O Hf Hf Hf O O O Hf O Hf O O O O O O O O Hf O O O O O Dy O O Ti O O O Ti O O Ti Dy Ti O O Ti O O O O Ti", "tags": "10100111100101111100001100001000111111010101001000010001111010110101010022122122122221112121112222212211211121221221111211112212122111212111122211111111111111111111111", "positions_angstrom": [[5.78, 4.664, 10.907], [8.64, 5.703, 7.558], [2.047, 9.757, 9.172], [5.654, 4.928, 6.748], [6.681, 10.021, 8.857], [5.36, 0.363, 8.631], [1.725, 3.995, 12.014], [4.264, 5.182, 11.104], [1.862, 4.965, 9.257], [6.353, 4.644, 8.194], [8.553, 8.902, 7.44], [1.253, 2.481, 12.29], [1.719, 0.686, 8.539], [5.065, 9.895, 12.027], [8.113, 5.936, 11.658], [9.42, 9.975, 11.504], [4.376, 9.697, 8.05], [9.31, 8.362, 11.834], [2.967, 1.622, 5.97], [2.766, 3.223, 5.659], [8.082, 9.222, 8.937], [2.188, 3.916, 8.028], [7.76, 7.85, 9.807], [1.476, 1.178, 11.362], [8.873, 7.211, 5.411], [7.969, 4.474, 8.405], [9.904, 9.843, 5.399], [2.728, 4.519, 6.612], [0.419, 0.029, 11.658], [0.227, 0.651, 5.94], [0.451, 7.987, 6.78], [4.494, 1.259, 5.476], [7.48, 3.579, 12.586], [9.055, 10.101, 9.909], [8.193, 4.142, 9.954], [3.302, 8.783, 8.85], [1.438, 1.648, 9.806], [6.77, 7.884, 12.398], [8.563, 2.838, 6.017], [2.921, 0.578, 11.756], [8.208, 5.837, 5.987], [4.784, 1.056, 9.975], [2.876, 1.287, 7.564], [5.099, 2.0, 12.442], [8.455, 3.114, 7.63], [5.592, 3.574, 5.883], [1.178, 4.94, 13.168], [9.53, 8.482, 6.226], [0.432, 0.506, 7.555], [6.58, 5.996, 5.94], [1.726, 0.815, 5.277], [3.349, 5.481, 9.794], [4.114, 5.325, 6.874], [0.811, 6.047, 8.566], [7.326, 1.817, 5.601], [7.993, 7.516, 11.388], [4.525, 8.115, 13.808], [4.521, 0.811, 11.546], [5.594, 7.1, 13.206], [1.43, 6.865, 7.314], [7.37, 4.54, 11.296], [1.761, 5.754, 6.163], [0.559, 5.503, 14.536], [1.116, 4.418, 10.569], [8.563, 4.352, 5.331], [4.523, 6.534, 12.021], [5.712, 1.647, 7.715], [3.864, 8.257, 10.247], [5.797, 2.002, 6.144], [8.524, 0.265, 12.588], [2.737, 7.598, 7.945], [9.898, 2.016, 5.636], [8.189, 3.031, 21.831], [9.663, 10.03, 23.215], [10.267, 9.568, 14.324], [9.665, 3.03, 23.215], [1.826, 8.28, 22.112], [6.732, 8.19, 20.026], [0.459, 4.778, 23.583], [2.939, 6.53, 21.828], [9.529, 1.381, 20.005], [5.66, 6.532, 21.634], [8.518, 1.281, 23.644], [3.267, 4.78, 23.642], [8.187, 6.533, 21.832], [5.342, 3.538, 14.892], [5.47, 2.948, 19.483], [5.476, 4.524, 16.587], [0.458, 8.281, 23.586], [6.211, 5.965, 14.139], [5.659, 10.03, 21.634], [8.557, 8.494, 17.402], [4.305, 4.883, 19.645], [0.242, 6.443, 19.529], [0.412, 3.029, 21.627], [5.707, 1.28, 23.591], [2.941, 3.03, 21.827], [8.518, 8.282, 23.644], [4.413, 3.029, 23.218], [0.02, 0.992, 17.766], [7.076, 1.281, 22.119], [3.266, 1.281, 23.641], [1.503, 6.315, 17.992], [9.038, 6.716, 18.374], [7.078, 4.781, 22.118], [9.595, 6.092, 14.202], [5.486, 6.615, 19.511], [5.604, 9.855, 19.432], [0.41, 10.029, 21.628], [6.882, 4.74, 20.004], [0.41, 6.531, 21.629], [8.519, 4.783, 23.643], [0.52, 10.293, 16.154], [7.074, 8.282, 22.121], [1.828, 4.778, 22.112], [1.666, 1.353, 19.936], [2.79, 4.772, 18.305], [0.521, 10.132, 19.474], [9.236, 3.028, 17.806], [4.41, 10.03, 23.218], [9.131, 9.649, 19.018], [6.624, 3.276, 17.884], [1.582, 4.796, 20.022], [8.094, 4.807, 18.324], [1.827, 1.28, 22.112], [9.663, 6.531, 23.215], [0.513, 4.359, 15.666], [5.707, 4.779, 23.588], [4.139, 3.268, 17.677], [4.41, 6.529, 23.218], [5.662, 3.029, 21.634], [8.367, 0.995, 18.395], [8.776, 10.326, 16.302], [6.877, 9.998, 17.949], [3.265, 8.28, 23.64], [9.813, 1.761, 15.041], [0.458, 1.281, 23.583], [6.908, 1.366, 19.897], [1.182, 8.252, 19.97], [7.722, 4.836, 16.145], [0.138, 2.966, 19.568], [2.938, 10.03, 21.828], [8.187, 10.031, 21.831], [5.706, 8.28, 23.593], [3.351, 4.144, 11.963], [9.586, 4.696, 19.73], [2.602, 7.87, 17.014], [7.06, 1.324, 14.591], [2.159, 9.264, 15.262], [3.787, 8.569, 12.062], [4.5, 1.1, 19.234], [1.441, 3.259, 17.958], [1.458, 6.785, 14.992], [6.266, 2.639, 13.652], [2.026, 8.432, 12.475], [2.014, 9.893, 17.866], [7.913, 6.13, 14.937], [2.77, 1.434, 17.933], [8.66, 0.485, 14.466], [1.68, 1.592, 15.965], [6.379, 6.03, 17.853], [1.173, 8.412, 14.044], [4.413, 8.245, 18.811], [0.03, 8.511, 16.996], [7.764, 7.672, 15.753], [3.875, 5.809, 16.893], [0.255, 2.7, 16.378]]}, "notes_on_the_results": {"known_limit": "Where our DFT code holds a lanthanide's 4f shell in the core, it uses pslibrary's PAW files with an added f projector. That projector was set by agreement with VASP, so a repeat in VASP isn't wholly independent. "}, "run_times": ["melt and quench of 2 cells with the learned potential PET-MAD, 64 runs (167 atoms): 2,048 to 5,146 s each on 4 vCPUs (AMD EPYC, Intel Xeon).", "r²SCAN relaxation in our DFT code, 127 runs (167 atoms): 100 to 1,174 s each on 16 vCPUs (AMD EPYC, Intel Xeon).", "HSE06 single point in our DFT code, 4 runs (167 atoms): 507 to 1,115 s each on 16 vCPUs (AMD EPYC, Intel Xeon)."]}